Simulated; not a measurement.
{"formula": "Ti4SnBi", "space_group": "C2/m", "property": "Bader charges", "method": {"name": "r²SCAN, with Bader's analysis of the density", "program": "our DFT code", "known_error": "In our tests on over 100 crystals, our DFT code's and VASP's mean charges of an element differed by 0.01 e in the median, and by about 0.3 e at most, in perchlorates, where our DFT code's match a calculation with all the electrons."}, "notes": ["A Bader charge is not an oxidation state: in a salt it's usually smaller, and in an alloy it also counts how the atoms share the space.", "Our own script averages the atoms' charges, and gives any maximum of the density on a bond between two like atoms of a non-metal or metalloid to those atoms.", "Electrons between the atoms, as in an electride, count as an atom's unless the density has a maximum there.", "The values leave out spin–orbit coupling."], "caution": "The crystal's structure or ground state is in some doubt; see the notes after the results.", "values": {"mean_charges_e": {"Ti": 0.62, "Sn": -1.27, "Bi": -1.2}, "mean_basin_volumes_Å3": {"Ti": 14.7, "Sn": 26.3, "Bi": 27.8}}, "structure": {"cell": {"a": 9.667, "b": 3.549, "c": 7.065, "beta": 111.44}, "sites": [["Ti", "4i", 0.3309, 0, 0.1613], ["Ti", "4i", 0.3318, 0, 0.6701], ["Sn", "2a", 0, 0, 0], ["Bi", "2c", 0, 0, 0.5]], "relaxed_in": "r²SCAN", "starting_structure": "a calculated one from the Alexandria database"}, "ground_state": {"method": "r²SCAN", "program": "our DFT code", "energy_above_hull_meV_per_atom": 55, "magnetic_order": "ferromagnetic"}, "notes_on_the_results": {"notes": ["The remaining notes are on the crystal's structure and ground state.", "DFT often gives a metal weak moments that the real one lacks, so this one's may not be real."]}, "run_times": {"this_property": ["Our DFT code, r²SCAN single point with Bader charges (6 atoms, 864 k-points, spin-polarised): 39 s on 16 vCPUs (AMD EPYC)."]}}